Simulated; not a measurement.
{"formula": "Li4ScCrO6", "space_group": "C2", "property": "relaxed structure and formation energy", "method": {"name": "r²SCAN+U (U = 1 eV on Cr)", "program": "dft", "known_error": "On oxides and halides with a U in our tests, it missed measured formation enthalpies by 0.03 eV per atom and volumes by 1% on average. Its competing phases and elements may have used any of our builds. Put on one zero, their energies agreed within 0.13 meV per atom in nine of ten, but about one magnetic run in fifty ended in another state."}, "notes": ["A learned potential took the relaxation's first steps, and DFT finished it. No distortion of lower symmetry was looked for, except any that an order of spins or orbitals brings, so the crystal may be unstable against one.", "The hull is built from a list of measured and predicted phases of these elements, in the same method. Most of those were relaxed by a learned potential and then loosely by DFT, which in a few left the potential's cell as it was.", "The energies of the metals with a U, and of O₂, F₂ and Cl₂, each have a shift that is fitted to measured formation enthalpies.", "A label such as Li1 counts that element's sites, in the structure's order.", "The formation energy is relative to bcc Li, hcp Sc (ferromagnetic in r²SCAN, unlike the real metal; the moments lower that metal by about 40 meV per Sc atom), Cr's fitted energy and O₂'s fitted energy.", "Our list of phases has no other structure of this formula, so none was compared.", "r²SCAN+U can choose the wrong magnetic order, or give one to a crystal that really has none."], "caution": "Some of these results are doubtful; see the notes after them.", "structure": {"cell": {"a": 5.064, "b": 8.87, "c": 5.013, "beta": 108.93}, "sites": [["Li", "2a", 0, 0, 0], ["Li", "2a", 0, 0.3114, 0], ["Li", "2a", 0, 0.6415, 0], ["Li", "2b", 0, 0.1587, 0.5], ["Sc", "2b", 0, 0.8164, 0.5], ["Cr", "2b", 0, 0.4863, 0.5], ["O", "4c", 0.223, 0.4872, 0.2816], ["O", "4c", 0.2273, 0.6441, 0.7372], ["O", "4c", 0.2326, 0.3385, 0.7325]], "relaxed_in": "r²SCAN+U (U = 1 eV on Cr)", "before_relaxation": {"source": "a calculated one from the Open Quantum Materials Database", "space_group": "C2", "cell": {"a": 5.082, "b": 8.852, "c": 5.053, "beta": 109.37}, "sites": [["Li", "2a", 0, 0, 0], ["Li", "2a", 0, 0.3156, 0], ["Li", "2a", 0, 0.6493, 0], ["Li", "2b", 0, 0.1597, 0.5], ["Sc", "2b", 0, 0.8186, 0.5], ["Cr", "2b", 0, 0.4883, 0.5], ["O", "4c", 0.223, 0.4886, 0.2795], ["O", "4c", 0.2302, 0.6456, 0.7383], ["O", "4c", 0.2362, 0.3382, 0.7353]]}}, "values": {"formation_energy_eV_per_atom": -2.467, "energy_above_hull_meV_per_atom": 90, "band_gap_eV": 0.72, "gap_is_direct": false, "least_direct_gap_eV": 0.82, "density_g_per_cm3": 3.44, "volume_Å3_per_atom": 8.87, "magnetic_order": "ferromagnetic", "kind_of_order_is_decided_in_this_method": false, "net_moment_μB_per_formula_unit": 1.0, "dimensions_of_bonding": 3, "is_polar": true, "nearest_neighbours_Å": {"Cr–O": 1.81, "Li–O": 2.01, "Sc–O": 2.05}, "neighbours": {"Li1 and Li2": "6 O at 2.02 to 2.29 Å [LiO₆ octahedron, uneven bonds, angles 77 to 102°]", "Li3": "6 O (2 at 2.01, 2 at 2.03 and 2 at 2.35 Å) [LiO₆ octahedron, uneven bonds, angles 82 to 99°]", "Li4": "6 O (4 at 2.10 and 2 at 2.12 Å) [LiO₆ octahedron, angles 79 to 96°]", "Sc": "6 O (2 at 2.05, 2 at 2.06 and 2 at 2.11 Å) [ScO₆ octahedron, angles 77 to 95°]", "Cr": "6 O (2 at 1.81, 2 at 1.89 and 2 at 1.95 Å) [CrO₆ octahedron]", "O1, O2 and O3": "1 Cr at 1.81 to 1.95 Å, 4 Li at 2.01 to 2.35 Å and 1 Sc at 2.05 to 2.11 Å"}, "shortest_distances_of_other_pairs_Å": {"Li–Li": 2.76, "Li–Cr": 2.86, "Li–Sc": 2.89, "Sc–Cr": 2.93}, "lowest_mixture_of_other_formulas": [{"formula": "Li3CrO4", "space_group": "Pmn2_1", "share_of_atoms": 0.667, "formation_energy_eV_per_atom": -2.174, "structure_is_from": "the Materials Project"}, {"formula": "LiScO2", "space_group": "I4_1/amd", "share_of_atoms": 0.333, "formation_energy_eV_per_atom": -3.321, "structure_is_from": "the Materials Project"}], "energy_above_that_mixture_meV_per_atom": 90}, "notes_on_the_results": {"notes": ["Through their 6 O, Li1 to Li3 each share edges with 8 Li, 2 Sc and 2 Cr, and corners with 2 Li (Li–O–Li 167 to 174°), 2 Sc and 2 Cr. Through its 6 O, Li4 shares edges with 6 Li, 3 Sc and 3 Cr, and corners with 6 Li (Li–O–Li 167 to 174°). Through its 6 O, Sc shares edges with 9 Li and 3 Cr, and corners with 6 Li. Through its 6 O, Cr shares edges with 9 Li and 3 Sc, and corners with 6 Li.", "The magnetic order is undecided, since the lowest states are too close to rank with confidence.", "The gap depends on the order: in r²SCAN+U and on the same k-points, another state, with opposed spins and no net moment, has a gap that is 0.14 eV wider.", "Occupations of the d shells' natural orbitals, out of 1 for each spin, with U = 1 eV on Cr: Cr, majority 0.98, 0.49, 0.43, 0.39 × 2 and minority 0.42, 0.40, 0.28 × 2, 0.21.", "The electrons with a U may settle in several states, and this is the lowest that a search found in this cell.", "The band gap is indirect, from a point near k = (0.69, 0, −0.2) to Γ. Both edges of the gap belong to the majority spin. The least direct gap within one spin lies at a point near k = (0.12, 0.55, 0.14). Here k is in the reciprocal axes of the conventional cell.", "In our tests on oxides of tetravalent or pentavalent Cr, so narrow a gap in r²SCAN with a U was typically a quarter of HSE06's. So it may be several times too narrow, though the only one that we could set against measurement was too wide."]}, "run_times": {"relaxation_and_ground_state": ["The learned potential PET-OMat, first guess at the structure, which DFT may not use (12 atoms): 8 s on 4 vCPUs (Intel Xeon).", "r²SCAN+U single point, 12 runs (12 atoms): from 11 s (5×5×5 k-mesh, light settings) to 33 s (100 k-points, spin-polarised) on 4 vCPUs (Intel Xeon), summing to 4.7 min.", "r²SCAN+U single point, 10 runs (spin-polarised): from 14 s (24 atoms, 60 k-points, light settings) to 38 s (48 atoms, 48 k-points, light settings) on 16 vCPUs (Intel Xeon), summing to 4.3 min.", "r²SCAN+U search for the lowest filling of the orbitals, 2 runs (12 atoms, 3×3×3 k-mesh, spin-polarised, light settings): 15 s to 1.8 min each on 4 vCPUs (Intel Xeon).", "r²SCAN+U relaxation (12 atoms, 192 k-points, spin-polarised, 7 steps): 24 s on 16 vCPUs (Intel Xeon).", "r²SCAN+U single point with band energies, 3 runs (12 atoms, 450 k-points, spin-polarised): from 21 s (bands at 308 k-points) to 34 s (bands at 15 k-points) on 16 vCPUs, summing to 86 s.", "Together these used 2.1 vCPU-hours."]}}